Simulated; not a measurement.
{"formula": "VN", "space_group": "P-6m2", "property": "optical response and colour of a metal", "method": {"name": "r²SCAN", "program": "dft", "known_error": "In our tests on 21 metals, its reflectance near 633 nm missed the measured one by 4 percentage points in the median, but by 19 to 28 in copper, TiN and AuAl₂, and in an earlier test by 38 in VN."}, "notes": ["The spectrum is that of independent particles, without local fields or spin–orbit coupling. The free electrons' damping isn't calculated, but taken as 0.1 eV. The transitions between bands are smeared by 0.1 eV, and their lifetimes, which would smooth peaks and dips, are left out.", "A reflectance is a flat surface's at normal incidence, and the colour is that of its mirror reflection in daylight. They and ε are means over polarisations. The film is free-standing and has that mean ε, and the sunlight is AM1.5G. The sphere is far smaller than the wavelength, and a value for a range is a mean over photon energy.", "The lowest plasmon is taken as the first energy at which ε₁ rises through zero with an ε₂ under 2, or under 5 if that zero is sharp. The strongest peak of energy loss can lie far higher. Over 8 eV ε₁ often grazes zero, so the plasmon can be many eV wide, and another zero could have counted. Its energy hasn't been tested against measurement."], "values": {"unscreened_plasma_energy_of_free_electrons_eV": 1.62, "least_unscreened_plasma_energy_over_polarisations_eV": 1.49, "polarisation_of_plasmon_and_onset": "across c", "lowest_plasmon_eV": 14.17, "interband_onset_eV": null, "reflectance_percent": {"450 nm": 55, "550 nm": 51, "633 nm": 49, "650 nm": 49}, "permittivity_at_633_nm": {"ε1": 22, "ε2": 18}, "interband_ε2": {"0.5 eV": 12, "0.75 eV": 10, "1 eV": 11, "1.25 eV": 12, "1.5 eV": 15, "2 eV": 18, "3 eV": 26, "5 eV": 12}, "colour_CIELAB": {"L*": 77, "a*": 0, "b*": -4, "C*": 4}, "sunlight_absorbed_by_an_opaque_piece_percent": 51, "daylight_through_a_10_nm_film_percent": 18, "width_of_hyperbolic_range_eV": 0.0, "absorption_of_a_small_sphere_in_water_um2_per_um3": {"400 to 700 nm": 5.9, "700 to 1350 nm": 2.1}, "mean_interband_ε2_from_800_to_2500_nm": 12}, "measured": ["Measured on VN (Fm-3m): plasma energy 6.4 eV (film, 300 nm, spectroscopic ellipsometry).", "Measured on VN (Fm-3m): plasma energy 8.04 eV (film, 295 K, Drude-Lorentz fit to published optical spectra)."], "structure": {"cell": {"a": 2.727, "c": 2.634}, "sites": [["V", "1a", 0, 0, 0], ["N", "1d", "1/3", "2/3", 0.5]], "relaxed_in": "r²SCAN", "starting_structure": "a calculated one from the Materials Project"}, "ground_state": {"method": "r²SCAN", "program": "dft", "energy_above_hull_meV_per_atom": 0, "magnetic_order": "none"}, "notes_on_the_results": {"notes": ["The free electrons' plasma energy is 1.62 eV (1.7 across c and 1.5 along c). The plasmon is given for light polarised across c, where the crystal conducts best. That polarisation's ε₁ first rises through zero at 0.24 eV, but with an ε₂ of 33 that is too damped to count as a plasmon. The lowest zero that is sharp, or has little loss, is the plasmon at 14.17 eV.", "Up to 8 eV, the mean ε₂ of the transitions between bands has local peaks of 30 at 2.8 eV, 17 at 4.6 eV, 14 at 5.6 eV and 14 at 6.7 eV. For light polarised across c, the ε₂ of the transitions between bands is already over 1 at 0.3 eV, the lowest energy that is looked at, so no onset is given. A clear window, in which it stays under 1 just above the plasmon, is looked for only where the plasmon lies under 5 eV.", "At 633 nm, depending on the polarisation, it reflects 51% across c and 44% along c, a contrast of 7 points.", "Between 0.5 and 5 eV, a small sphere of it in water absorbs with its most prominent peak at 3.81 eV, where its cross-section for each volume is 33 μm² per μm³ and ε is −1.3 + 9.3i for the polarisation that absorbs most. The sphere's plasmon needs ε₁ near −3.5 and a small ε₂.", "From 2.90 eV to 3.88 eV, ε₁ is negative for one polarisation and positive for another, and that is the widest of several such stretches. But to count as hyperbolic it has to be larger in size than ε₂ in both, and no such range is 0.05 eV wide. Within that stretch it comes nearest at 3.12 eV, where ε is −7.9 + 22i across c and 18 + 19i along c."]}, "run_times": {"this_property": ["r²SCAN single point with independent-particle optics (2 atoms, 16×16×16 k-mesh, 12 empty bands): 1.8 min on 4 vCPUs (AMD EPYC)."]}}